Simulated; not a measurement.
{"formula": "Pt2ZnAl3", "space_group": "Pmc2_1", "property": "orbital make-up of the electronic states", "method": {"name": "r²SCAN, with Löwdin's projections of the states", "program": "our DFT code", "known_error": "In our tests on 61 crystals, our DFT code and VASP agreed within 0.05 eV on a centre and 1 point on a share nine times in ten, but another choice of orbitals often changes a share by 10 to 60% of itself, and typically moves a centre by 0.1 eV, or by 0.3 for an early metal's d and 0.7 for a metal's p."}, "notes": ["Our DFT code projects the states on free atoms' orbitals, made orthogonal by Löwdin's method, and our own script averages over energy, so counts and shares are approximate.", "A shell's centre is the mean energy of the middle 80% of its filled states, over all its element's atoms, and its marks are the means around their 10% and 90% points. Its count includes its share of the bonds, so a formally empty shell has one too.", "In our tests against measurement (in arXiv:1505.05245 and arXiv:2007.11150), r²SCAN put the d states of Zn and Cd 1.6 to 3.2 eV too high.", "Energies are from the Fermi level, and states are counted down to −12 eV, or −17 for Zn 3d and Al 3p. A shell may have gaps between its marks, so its centre is a mean and needn't be a level. Weight in a distant band can pull a mark far out, and the centre too.", "Densities of states are of both spins, and are converged to about 5%, except beside narrow peaks and in dips. Those at the Fermi level are averaged over about 0.1 eV, so beside a steep edge they take in its tail.", "The rest of the states lies in shells that aren't named, such as most elements' outer s, or in no orbital, as between the atoms. Most metals' empty p shells aren't projected on, so their neighbours' counts and shares take in part of that weight.", "These states are calculated without spin–orbit coupling, which would split Pt 5d."], "values": {"filled_shells": {"Pt 5d": {"electrons_per_atom": 9.1, "centre_eV": -4.47, "lower_mark_eV": -6.4, "upper_mark_eV": -2.6}, "Zn 3d": {"electrons_per_atom": 10.0, "centre_eV": -7.78, "lower_mark_eV": -8.2, "upper_mark_eV": -6.9}, "Al 3p": {"electrons_per_atom": 2.3, "centre_eV": -4.6, "lower_mark_eV": -8.8, "upper_mark_eV": -1.0}}, "states_at_the_fermi_level_per_eV_per_atom": 0.17, "mean_states_per_eV_per_atom_in_ranges_from_the_fermi_level": {"−1.5 to 0 eV": 0.29, "−0.3 to 0 eV": 0.19, "0 to 0.3 eV": 0.15, "0 to 1.5 eV": 0.17}, "shares_at_the_fermi_level_percent": {"Al 3p": 48, "Pt 5d": 21, "Zn 3d": 1, "the rest": 31}, "states_at_the_fermi_level_per_eV_per_atom_of_its_element": {"Pt 5d": 0.1, "Zn 3d": 0.005, "Al 3p": 0.16}}, "structure": {"cell": {"a": 4.091, "b": 8.098, "c": 5.424}, "sites": [["Pt", "2a", 0, 0.0913, 0], ["Pt", "2b", 0.5, 0.3898, 0.5142], ["Zn", "2a", 0, 0.4254, 0.8304], ["Al", "2a", 0, 0.2219, 0.4167], ["Al", "2b", 0.5, 0.0799, 0.6853], ["Al", "2b", 0.5, 0.2927, 0.0745]], "relaxed_in": "r²SCAN", "starting_structure": "a calculated one from the Alexandria database"}, "ground_state": {"method": "r²SCAN", "program": "our DFT code", "energy_above_hull_meV_per_atom": 71, "magnetic_order": "none"}, "notes_on_the_results": {"notes": ["Within 1.5 eV of the Fermi level the density of states, per eV and atom and averaged over about 0.1 eV, is highest (0.40) at −1.40 eV. Within 1.5 eV of the Fermi level it is lowest (0.13) at +0.55 eV."]}, "run_times": {"this_property": ["Our DFT code, r²SCAN single point with density of states (12 atoms, 315 k-points, 1,536-point k-mesh for the density of states): 38 s on 16 vCPUs (AMD EPYC)."]}}